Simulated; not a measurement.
{"formula": "BaAs2O6", "space_group": "C2/c", "property": "point defect", "of": {"defect": "W on As's site", "site": ["As", "4e", 0, 0.6878, 0.25]}, "method": {"name": "HSE06 supercell at one k-point, with the atoms held where r²SCAN left them after a search in PBEsol, and corrected for its size", "program": "VASP 6.6.1, with our DFT code for the band gap and the permittivities, and pydefect 0.10.1 for the correction", "known_error": "Twenty donors' levels were 0.13 eV from measured ones on average, but the eight deeper than 0.1 eV were 0.3 off and the worst 1.2."}, "notes": ["Charges from +1 to −1 were calculated, in a supercell of 72 atoms whose images lie 9.8 Å apart. There, at one mean-value k-point, away from Γ, VASP relaxed twelve defect structures with PBEsol, and then, with r²SCAN, the best at each charge that the defect held. A relaxation stops, often at its first step in the second functional, once it is predicted to gain under 4 meV more in the first or 8 meV in the second, and that gain is counted. One that runs out of steps may have up to 50 meV left. The size correction (after Kumagai and Oba) uses a static permittivity of 9.1 to 10.0 by axis. Of two sites it is on the one that is lowest at a charge of +1, by 0.60 eV in PBEsol. Its other charges were started only there, and on another site its levels may differ.", "Where W has a partly filled d or f shell, its levels are less sure, since its structures and spins come from semilocal functionals, and a hybrid too can misplace such a shell.", "Each charge's spin was chosen at a k-point that splits degenerate levels, and in PBEsol unless another came close there, so a higher one may be the true one. Only the nearest neighbours are listed, so longer bonds may be left out.", "Spin–orbit coupling is left out, though it is strong in the 5d shell of W, so any level or spin that involves that shell is less sure.", "The remaining notes are on the crystal's structure and ground state.", "A real form can lie above another if it is made at high pressure or temperature. DFT can also misrank two forms, as r²SCAN puts rutile above anatase, and hcp Co above bcc.", "The gap in r²SCAN is typically 20 to 30% too narrow, by our tests."], "caution": "Some of these results are doubtful; see the notes after them.", "values": {"host_band_gap_eV": 5.0, "stable_charges": [1, -1], "transition_levels": [{"charges": "+1/-1", "above_valence_band_eV": 3.26, "below_conduction_band_eV": 1.74}]}, "structure": {"cell": {"a": 7.358, "b": 17.848, "c": 4.991, "beta": 128.47}, "sites": [["Ba", "4e", 0, 0.1442, 0.25], ["As", "4e", 0, 0.5344, 0.25], ["As", "4e", 0, 0.6878, 0.25], ["O", "8f", 0.1443, 0.2678, 0.6459], ["O", "8f", 0.1776, 0.4695, 0.6059], ["O", "8f", 0.1834, 0.3844, 0.0374]], "relaxed_in": "r²SCAN", "starting_structure": "a calculated one from the Materials Project"}, "ground_state": {"method": "r²SCAN", "program": "our DFT code", "energy_above_hull_meV_per_atom": 10, "magnetic_order": "none"}, "notes_on_the_results": {"notes": ["VASP then ran HSE06 on three of the defect's structures and on the perfect cell, with the atoms held. Those are the states that were stable in r²SCAN or might become so, with any other spin that lay lowest in PBEsol but that neither of the two could hold, and the hybrid hasn't tested any other charge. The valence-band top is the perfect cell's highest level, moved by r²SCAN's step from its k-point to the true top, and the gap of 5.0 eV is HSE06's by our DFT code.", "As the Fermi level rises through the gap, the defect's charge goes from +1 to −1. (+1/−1) lies 3.26 eV above the valence-band top and 1.74 eV below the conduction-band bottom. It takes more than one electron at once (negative U), and there the charge 0 lies 0.60 eV higher.", "Counting from the valence-band top, the study from r²SCAN's energies, in the same gap, has (+1/−1) at 3.20 eV.", "At a charge of +1, it has 4 O at 1.77 to 1.92 Å, where As had 4 O at 1.65 to 1.77 Å. At a charge of −1, it has 5 O at 1.76 to 2.00 Å, where As had 4 O at 1.65 to 1.77 Å, and lies 0.3 Å off the site, and one O atom has moved 0.9 Å towards the defect's site.", "HSE06 often makes so wide a gap too narrow, by a few tenths of an eV or, in the widest, by over 2 eV, so levels may lie further from one edge or both than is given, and one just inside the true gap may be missed.", "The remaining notes are on the crystal's structure and ground state.", "The crystal lies 10 meV per atom above another structure of this formula, one built by analogy with a form of SrAs₂O₆, in space group P6_3/mcm."]}, "run_times": {"this_property": ["Our DFT code, r²SCAN single point (18 atoms, 36 k-points): 9 s on 4 vCPUs (AMD EPYC).", "Our DFT code, HSE06 single point (18 atoms, 24 k-points): 38 s on 16 vCPUs (AMD EPYC).", "Our DFT code, r²SCAN single point with band energies (18 atoms, 72 k-points, bands at 4 k-points): 16 s on 4 vCPUs (AMD EPYC).", "Our DFT code, r²SCAN DFPT Γ-point phonons, permittivity and Born charges with their ground state (18 atoms, 36 k-points, further k-points of its own for the field's response): 40 s on 16 vCPUs (AMD EPYC).", "pydefect, finite-size charge corrections, 13 runs: 2 s each on 4 vCPUs (Intel Xeon), summing to 26 s.", "Its runs, timed or not, include those on the perfect crystal, and the semilocal search for the defect's structures."]}}